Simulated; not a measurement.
{"formula": "Cu6NbVTe8", "space_group": "P-42m", "property": "point defect", "of": {"defect": "Mo on V's site"}, "method": {"name": "HSE06 supercell at one k-point, with the atoms held where r²SCAN+rVV10 left them after a search in PBEsol, and corrected for its size", "program": "VASP 6.6.1, with our DFT code for the band gap and the permittivities, and pydefect 0.10.1 for the correction"}, "notes": ["Charges from +1 to −1 were calculated, in a supercell of 64 atoms whose images lie 11.8 Å apart. There, at one mean-value k-point, away from Γ, VASP relaxed eleven defect structures with PBEsol, and then, with r²SCAN+rVV10, the best at each charge that the defect held. A relaxation stops, often at its first step in the second functional, once it is predicted to gain under 4 meV more in the first or 8 meV in the second, and that gain is counted. One that runs out of steps may have up to 50 meV left. The size correction (after Kumagai and Oba) uses a static permittivity of 10.5 to 10.6 by axis.", "Each charge's spin was chosen at a k-point that splits degenerate levels, and in PBEsol unless another came close there, so a higher one may be the true one. Only the nearest neighbours are listed, so longer bonds may be left out.", "The remaining notes are on the crystal's structure and ground state.", "r²SCAN+rVV10 puts Cu's and Ag's filled d levels too high, so such a compound's gap is typically 0.6 to 1.1 eV too narrow, and can close."], "caution": "Some of these results are doubtful; see the notes after them.", "values": {"host_band_gap_eV": 1.35, "stable_charges": [1, -1], "further_charges_may_be_stable": true, "transition_levels": [{"charges": "+1/-1", "above_valence_band_eV": 0.6, "below_conduction_band_eV": 0.75}]}, "structure": {"cell": {"a": 5.877, "c": 11.739}, "sites": [["Cu", "2e", 0.5, 0, 0], ["Cu", "2f", 0.5, 0, 0.5], ["Cu", "2g", 0, 0, 0.2506], ["Nb", "1a", 0, 0, 0], ["V", "1c", 0, 0, 0.5], ["Te", "4n", 0.252, 0.252, 0.3745], ["Te", "4n", 0.2606, 0.2606, 0.8691]], "relaxed_in": "r²SCAN+rVV10", "starting_structure": "a guess, made by putting other elements into another crystal's structure, and relaxing or resizing it with learned potentials"}, "ground_state": {"method": "r²SCAN+rVV10", "program": "our DFT code", "energy_above_hull_meV_per_atom": 0, "magnetic_order": "none"}, "notes_on_the_results": {"notes": ["VASP then ran HSE06 on four of the defect's structures and on the perfect cell, with the atoms held. Those are the states that were stable in r²SCAN or might become so, with any other spin that lay lowest in PBEsol but that neither of the two could hold, and the hybrid hasn't tested any other charge. The valence-band top is the perfect cell's highest level, moved by r²SCAN's step from its k-point to the true top, and the gap of 1.4 eV is HSE06's by our DFT code. These values leave out spin–orbit coupling, which narrows the ground state's gap by 0.08 eV.", "As the Fermi level rises through the gap, the defect's charge goes from +1 to −1. (+1/−1) lies 0.60 eV above the valence-band top and 0.75 eV below the conduction-band bottom. It takes more than one electron at once, but there the charge 0 lies 0.10 eV higher, so near that a negative U isn't shown.", "Counting from the valence-band top, the study from r²SCAN+rVV10's energies, in the same gap, has (+1/0) at 0.96 eV. That study's energy at a charge of 0 isn't plain r²SCAN's, whose self-interaction tends to spread a carrier. The trapped electron's energy is taken from its orbital, as calculated in the same structure without that carrier. Not all of that study's levels are settled.", "At a charge of +1, it has 4 Te at 2.59 Å and 6 Cu at 2.92 to 2.95 Å, where V had 4 Te at 2.56 Å and 6 Cu at 2.94 Å. At a charge of −1, with two unpaired electrons and 65% of the atoms' spin on two V, it has 4 Te at 2.60 Å and 6 Cu at 2.91 to 2.95 Å, where V had 4 Te at 2.56 Å and 6 Cu at 2.94 Å.", "With self-interaction taken out, the study in r²SCAN traps an electron 0.39 eV from the conduction-band bottom, at a charge of 0. Methods can differ by half an eV or more on such a carrier, even on one structure.", "Where Mo has a partly filled d or f shell, its levels are less sure, since its structures and spins come from semilocal functionals, and a hybrid too can misplace such a shell. At a charge of −1 the extra electrons spread widely from each of the search's usual starting structures that settled in PBEsol, whose conduction band lies too low. So four distorted starting structures were relaxed again at a k-point where that band lies 0.21 eV higher. None gave a settled structure with those electrons localised in the gap. A DX centre isn't ruled out.", "No starting structure put a second electron into the first one's distortion, so a state with two may lie lower than any here, which would deepen its level or add one."], "on_the_method": {"known_error": "Twenty donors' levels were 0.13 eV from measured ones on average, but the eight deeper than 0.1 eV were 0.3 off and the worst 1.2."}}, "run_times": {"this_property": ["Our DFT code, r²SCAN single point, 2 runs (16 atoms): 22 s (32 k-points) and 39 s (100 k-points) on 4 vCPUs (AMD EPYC).", "Our DFT code, r²SCAN single point with band energies (16 atoms, 64 k-points, bands at 59 k-points): 23 s on 16 vCPUs (AMD EPYC).", "Our DFT code, r²SCAN single point with band energies, 2 runs (16 atoms): 32 s (64 k-points, bands at 13 k-points) and 33 s (75 k-points, bands at 4 k-points) on 4 vCPUs (AMD EPYC).", "Our DFT code, HSE06 single point with band energies (16 atoms, 75 k-points, bands at 5 k-points): 3.9 min on 32 vCPUs (AMD EPYC).", "Our DFT code, r²SCAN DFPT Γ-point phonons, permittivity and Born charges with their ground state (16 atoms, 64 k-points, further k-points of its own for the field's response): 2.1 min on 16 vCPUs (AMD EPYC).", "pydefect, finite-size charge corrections, 21 runs: 2 to 4 s each on 4 vCPUs, summing to 45 s.", "Its runs, timed or not, include those on the perfect crystal, and the semilocal search for the defect's structures."]}}